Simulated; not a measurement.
{"formula": "V4GaC2As", "space_group": "P-6m2", "property": "electric field gradients and quadrupole couplings", "method": {"name": "r²SCAN", "program": "dft", "known_error": "In our tests on 74 crystals, 83 quadrupole couplings of various elements lay typically 10% from the measured ones, and within 25% four times in five, though small ones can be far off."}, "notes": ["The gradients are for atoms at rest. Vzz is the tensor's principal value of largest size. A coupling is the size of eQVzz/h, for the isotope's tabulated quadrupole moment Q (Stone, IAEA, INDC(NDS)-0833, 2021). A site's number counts its element's sites in the structure's order."], "caution": "Some of these results are doubtful; see the notes after them.", "values": {"sites": {"V1": {"Vzz_1e21_V_per_m2": 0.31, "asymmetry": 0.0, "isotope": "51V", "quadrupole_coupling_size_MHz": 0.384, "highest_NQR_line_MHz": 0.082}, "V2": {"Vzz_1e21_V_per_m2": 0.7, "asymmetry": 0.0, "isotope": "51V", "quadrupole_coupling_size_MHz": 0.882, "highest_NQR_line_MHz": 0.189}, "Ga": {"Vzz_1e21_V_per_m2": -12.8, "asymmetry": 0.0, "isotope": "69Ga", "quadrupole_coupling_size_MHz": 53.1, "highest_NQR_line_MHz": 26.6}, "C": {"Vzz_1e21_V_per_m2": 0.17, "asymmetry": 0.0}, "As": {"Vzz_1e21_V_per_m2": -10.9, "asymmetry": 0.0, "Vzz_axis": "along c", "isotope": "75As", "quadrupole_coupling_size_MHz": 82.0, "highest_NQR_line_MHz": 41.0}}}, "structure": {"cell": {"a": 3.014, "c": 11.996}, "sites": [["V", "2g", 0, 0, 0.3494], ["V", "2h", "1/3", "2/3", 0.1716], ["Ga", "1a", 0, 0, 0], ["C", "2i", "2/3", "1/3", 0.2578], ["As", "1d", "1/3", "2/3", 0.5]], "relaxed_in": "r²SCAN", "starting_structure": "a calculated one from the Open Quantum Materials Database"}, "ground_state": {"method": "r²SCAN", "program": "dft", "energy_above_hull_meV_per_atom": 32, "magnetic_order": "none"}, "notes_on_the_results": {"notes": ["By Löwdin's projections, As's p orbital along the axis of Vzz holds 1.35 electrons, and the two across it 1.17 each on average. These counts move charge from anions to cations, so they compare only between sites with like neighbours, and to about 0.03 electron. In our tests an imbalance of under 0.2 electron followed the gradient poorly.", "At V1, V2, Ga and C, a coarser mesh of k-points may change the gradient by up to a quarter, or by 0.04 × 10²¹ V/m² where it is small."]}, "run_times": {"this_property": ["r²SCAN single point with electric field gradients (8 atoms, 5,103 k-points): 18 s on 16 vCPUs (AMD EPYC).", "r²SCAN single point with electric field gradients (8 atoms, 2,646 k-points): 30 s on 4 vCPUs (AMD EPYC).", "r²SCAN single point (8 atoms, 1,280 k-points): 22 s on 4 vCPUs (AMD EPYC).", "Together these used 8.3 vCPU-minutes."]}}